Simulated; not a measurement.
{"formula": "MgH2", "space_group": "P4_2/mnm", "property": "the gap and the moments in a hybrid functional", "method": {"name": "a hybrid functional, starting from the crystal as relaxed in r²SCAN", "program": "dft", "settings": {"hybrid": "PBE0"}, "run_in": "PBE0", "as_run": ["The DFT code calculated the crystal as relaxed in r²SCAN, with no atom moved, in PBE0, which has 25% exact exchange at every range, with the rest of exchange and correlation from PBE."], "in_general": "Bands and any moments are made self-consistent in the hybrid from the ground state's magnetic order, with atoms held and without spin–orbit coupling. The less a crystal screens, the more exact exchange it needs. In our tests against 125 nonmagnetic solids' measured gaps, HSE06 was mostly nearer where PBE0 gave under 5 eV, which averaged 0.5 too wide. PBE0 was nearer above. Beyond 6.5 eV both fell short. The DFT code gives the levels and the moments, and our own scripts find the band edges among them."}, "notes": ["The DFT code calculated the crystal as relaxed in r²SCAN, with no atom moved, in PBE0, which has 25% exact exchange at every range, with the rest of exchange and correlation from PBE."], "values": {"band_gap_by_PBE0_in_eV": 5.58}, "structure": {"cell": {"a": 4.484, "c": 2.997}, "sites": [["Mg", "2a", 0, 0, 0], ["H", "4f", 0.3047, 0.3047, 0]], "relaxed_in": "r²SCAN", "starting_structure": "a measured one from the Crystallography Open Database"}, "notes_on_the_results": {"notes": ["Band gap (PBE0): 5.58 eV, indirect, from a point near k = (0.14, 0.14, 0.04) to a point near k = (0.4, 0.4, 0.5). The least direct gap is 6.52 eV, at a point near k = (0.36, 0.36, 0.5). r²SCAN's own gap is 4.38 eV, and its least direct gap is 5.26 eV. Here k is in the reciprocal axes of the conventional cell."]}, "run_times": {"this_calculation": ["PBE0 single point with band energies (6 atoms, 108 k-points, bands at 6 k-points): 6 s on 16 vCPUs (AMD EPYC)."]}}